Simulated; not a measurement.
{"formula": "LaMgCu2Zn2", "space_group": "P-3m1", "property": "relaxed structure and formation energy", "method": {"name": "r²SCAN", "program": "dft", "known_error": "On alloys and other crystals with few anions or none in our tests, it missed measured formation enthalpies by 0.05 eV per atom and volumes by 1.5% on average. Its competing phases and elements may have used any of our builds. Put on one zero, their energies agreed within 0.13 meV per atom in nine of ten, but about one magnetic run in fifty ended in another state."}, "notes": ["A learned potential took the relaxation's first steps, and DFT finished it. No distortion of lower symmetry was looked for, except any that an order of spins or orbitals brings, so the crystal may be unstable against one.", "The hull is built from a list of measured and predicted phases of these elements, in the same method. Most of those were relaxed by a learned potential and then loosely by DFT, which in a few left the potential's cell as it was.", "In our tests the cohesive energies of 22 transition metals missed by 0.4 eV per atom on average, and a compound carries its elements' errors in proportion.", "The states at the Fermi level are averaged over about 0.1 eV.", "The formation energy is relative to double hcp La, hcp Mg, fcc Cu and hcp Zn.", "Our list of phases has no other structure of this formula, so none was compared."], "caution": "Some of these results are doubtful; see the notes after them.", "values": {"formation_energy_eV_per_atom": -0.23, "energy_above_hull_meV_per_atom": 39, "cohesive_energy_eV_per_atom": 2.96, "band_gap_eV": 0.0, "states_at_fermi_level_per_eV_per_atom": 0.65, "unenhanced_sommerfeld_coefficient_mJ_per_K2_per_mol_of_atoms": 1.53, "density_g_per_cm3": 6.25, "volume_Å3_per_atom": 18.64, "magnetic_order": "none", "dimensions_of_bonding": 3, "is_polar": false, "nearest_neighbours_Å": {"Cu–Zn": 2.48, "Mg–Cu": 2.81, "La–Zn": 3.29}, "neighbours": {"La": "6 Zn at 3.29 Å, 6 Cu at 3.30 Å and 2 Mg at 3.49 Å", "Mg": "6 Cu at 2.81 Å, 6 Zn at 2.82 Å and 2 La at 3.49 Å", "Cu": "4 Zn (3 at 2.48 and 1 at 2.65 Å), 3 Mg at 2.81 Å and 3 La at 3.30 Å", "Zn": "4 Cu (3 at 2.48 and 1 at 2.65 Å), 3 Mg at 2.82 Å and 3 La at 3.29 Å"}, "shortest_distances_of_other_pairs_Å": {"Cu–Cu": 3.61, "Zn–Zn": 3.65}, "lowest_mixture_of_other_formulas": [{"formula": "LaMgZn2", "space_group": "Fm-3m", "share_of_atoms": 0.345, "formation_energy_eV_per_atom": -0.341, "structure_is_from": "the Materials Project"}, {"formula": "LaCu2Zn3", "space_group": "P6/mmm", "share_of_atoms": 0.276, "formation_energy_eV_per_atom": -0.313, "structure_is_by_analogy": true}, {"formula": "LaMgCu5", "space_group": "Pnma", "share_of_atoms": 0.241, "formation_energy_eV_per_atom": -0.171, "structure_is_from": "Alexandria"}, {"formula": "Mg2Cu3Zn", "space_group": "P6_3/mmc", "share_of_atoms": 0.138, "formation_energy_eV_per_atom": -0.173, "structure_is_from": "Alexandria"}], "energy_above_that_mixture_meV_per_atom": 39}, "structure": {"cell": {"a": 4.301, "c": 6.981}, "sites": [["La", "1a", 0, 0, 0], ["Mg", "1b", 0, 0, 0.5], ["Cu", "2d", "1/3", "2/3", 0.3121], ["Zn", "2d", "1/3", "2/3", 0.6916]], "relaxed_in": "r²SCAN", "before_relaxation": {"source": "a calculated one from the Alexandria database", "space_group": "P-3m1", "cell": {"a": 4.391, "c": 6.821}, "sites": [["La", "1a", 0, 0, 0], ["Mg", "1b", 0, 0, 0.5], ["Cu", "2d", "1/3", "2/3", 0.3013], ["Zn", "2d", "1/3", "2/3", 0.6966]]}}, "notes_on_the_results": {"notes": ["In a separate calculation of its elastic constants at 0 K, a strain lowered the structure's energy, so it came out mechanically unstable. These values are for it undistorted.", "No lower state came from starting with parallel or opposed spins."]}, "run_times": {"relaxation_and_ground_state": ["The learned potential PET-MAD, first guess at the structure, which DFT may not use (6 atoms): 11 s on 4 vCPUs (Intel Xeon).", "r²SCAN single point, 9 runs: from 8 s (6 atoms, 108 k-points, spin-polarised) to 23 s (12 atoms, 192 k-points, spin-polarised, light settings) on 4 vCPUs (AMD EPYC), summing to 2.0 min.", "r²SCAN single point, 2 runs (12 atoms, spin-polarised, light settings): 11 s (160 k-points) and 17 s (256 k-points) on 16 vCPUs (AMD EPYC).", "r²SCAN relaxation (6 atoms, 450 k-points, 5 steps): 16 s on 4 vCPUs (AMD EPYC).", "r²SCAN relaxation (6 atoms, 972 k-points, 4 steps): 10 s on 16 vCPUs (AMD EPYC).", "r²SCAN single point with band energies (6 atoms, 450 k-points, bands at 254 k-points): 21 s on 4 vCPUs (AMD EPYC).", "Together these used 21 vCPU-minutes."]}}